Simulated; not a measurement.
{"formula": "Sr2GeSi", "space_group": "P2_1/m", "property": "optical response and colour of a metal", "method": {"name": "r²SCAN", "program": "dft", "known_error": "In our tests on 21 metals, its reflectance near 633 nm missed the measured one by 4 percentage points in the median, but by 19 to 28 in copper, TiN and AuAl₂, and in an earlier test by 38 in VN."}, "notes": ["The spectrum is that of independent particles, without local fields or spin–orbit coupling. The free electrons' damping isn't calculated, but taken as 0.1 eV. The transitions between bands are smeared by 0.1 eV, and their lifetimes, which would smooth peaks and dips, are left out.", "A reflectance is a flat surface's at normal incidence, and the colour is that of its mirror reflection in daylight. They and ε are means over polarisations. The film is free-standing and has that mean ε, and the sunlight is AM1.5G. The sphere is far smaller than the wavelength, and a value for a range is a mean over photon energy.", "The lowest plasmon is taken as the first energy at which ε₁ rises through zero with an ε₂ under 2, or under 5 if that zero is sharp. The strongest peak of energy loss can lie far higher. Over 8 eV ε₁ often grazes zero, so the plasmon can be many eV wide, and another zero could have counted. Its energy hasn't been tested against measurement."], "structure": {"cell": {"a": 6.172, "b": 4.115, "c": 9.201, "beta": 105.06}, "sites": [["Sr", "2e", 0.2048, 0.25, 0.4301], ["Sr", "2e", 0.7083, 0.25, 0.9322], ["Ge", "2e", 0.6476, 0.25, 0.2838], ["Si", "2e", 0.1507, 0.25, 0.7827]], "relaxed_in": "r²SCAN", "starting_structure": "a calculated one from the Alexandria database"}, "values": {"unscreened_plasma_energy_of_free_electrons_eV": 2.41, "least_unscreened_plasma_energy_over_polarisations_eV": 1.48, "polarisation_of_plasmon_and_onset": "in the direction in which the crystal conducts best", "lowest_plasmon_eV": 11.98, "interband_onset_eV": null, "reflectance_percent": {"450 nm": 40, "550 nm": 42, "633 nm": 35, "650 nm": 34}, "permittivity_at_633_nm": {"ε1": 14, "ε2": 7.2}, "interband_ε2": {"0.5 eV": 10, "0.75 eV": 10, "1 eV": 11, "1.25 eV": 5.2, "1.5 eV": 5.1, "2 eV": 7.9, "3 eV": 13, "5 eV": 6.1}, "colour_CIELAB": {"L*": 70, "a*": -6, "b*": 0, "C*": 6}, "sunlight_absorbed_by_an_opaque_piece_percent": 63, "daylight_through_a_10_nm_film_percent": 31, "width_of_hyperbolic_range_eV": 0.0, "absorption_of_a_small_sphere_in_water_um2_per_um3": {"400 to 700 nm": 9.5, "700 to 1350 nm": 7.1}, "mean_interband_ε2_from_800_to_2500_nm": 8.5}, "ground_state": {"method": "r²SCAN", "program": "dft", "energy_above_hull_meV_per_atom": 6, "magnetic_order": "none"}, "notes_on_the_results": {"notes": ["The free electrons' plasma energy is 2.41 eV (3.1 along b, 2.3 at 39° from c and 1.5 at 24° from a). The plasmon is given for light polarised in the direction in which the crystal conducts best. That polarisation's ε₁ first rises through zero at 0.74 eV, but with an ε₂ of 14 that is too damped to count as a plasmon. The lowest zero that is sharp, or has little loss, is the plasmon at 11.98 eV.", "Up to 8 eV, the mean ε₂ of the transitions between bands has local peaks of 14 at 0.9 eV and 16 at 2.4 eV. For light polarised in the direction in which the crystal conducts best, the ε₂ of the transitions between bands is already over 1 at 0.3 eV, the lowest energy that is looked at, so no onset is given. A clear window, in which it stays under 1 just above the plasmon, is looked for only where the plasmon lies under 5 eV.", "At 633 nm, by axis, ε is 7.3 + 3.2i at 38° from c, 14 + 6.6i at 23° from a and 19 + 12i along b. Depending on the polarisation, the reflectance runs from 24 to 44%, a contrast of 20 points.", "Between 0.5 and 5 eV, a small sphere of it in water absorbs with its most prominent peak at 1.16 eV, where its cross-section for each volume is 9.4 μm² per μm³ and ε is −2.4 + 8.1i for the polarisation that absorbs most. By 5 eV that cross-section has risen further, to 86. The sphere's plasmon needs ε₁ near −3.5 and a small ε₂.", "From 2.72 eV to 4.53 eV, ε₁ is negative for one polarisation and positive for another, and that is the widest of several such stretches. But to count as hyperbolic it has to be larger in size than ε₂ in both, and no such range is 0.05 eV wide. Within that stretch it comes nearest at 3.50 eV, where ε is −4.1 + 11i along b and 4.9 + 13i at 38° from c."]}, "run_times": {"this_property": ["r²SCAN single point with independent-particle optics (8 atoms, 280 k-points, 140-point k-mesh for the optics, 121 bands, k·p interpolation between the k-points): 1.9 min on 4 vCPUs (AMD EPYC)."]}}